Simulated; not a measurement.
{"formula": "Mn2TiO6", "space_group": "P-31m", "property": "lattice thermal conductivity", "of": {"temperature_K": 300}, "method": {"name": "the phonons' Boltzmann equation with three-phonon, four-phonon and isotope scattering but none by spins, and wave-like tunnelling between branches, on forces from r²SCAN+U", "program": "The DFT code, phono3py 4.13 and FourPhonon 1.3, with our own scripts for the force constants", "known_error": "In our test of r²SCAN near 300 K on 44 crystals that are bonded in three dimensions, it lay typically 13% above single crystals' measured values and 50% above polycrystals', and one in ten was off by a factor of 2. None of those was a metal or a magnet, or held hydrogen."}, "notes": ["The conductivity is a mean over directions, for the perfect lattice as it is at 0 K, whether or not that survives to this temperature.", "The force constants were fitted to the forces in 52 randomly displaced supercells, with Born charges found by perturbation theory with PBEsol+U, on the crystal as relaxed in that, with a U of 3.9 eV on Mn.", "The forces are those of the antiferromagnetic state that was calculated, at 0 K. Heat that the spins carry is left out, and so is their scattering of phonons. That scattering would lower the lattice's part, above all where the spins are disordered. In our test at 300 K, MnF₂, MnO and MnTe, and NiO and Fe₂O₃ with a U, came out at 0.7 to 1.4 times their measured conductivities, but Cr₂O₃ at 3.4 times.", "The strongest bonds set the cubic forces' share, which says little of a loosely held atom.", "The carriers' medians are weighted by the heat that each mode carries, and that of the free path needn't be the product of the other two. These medians follow whichever modes still carry the heat, so more scattering can raise them.", "Branches are counted from the lowest at each wavevector.", "The phonons' mesh has 1,331 wavevectors, and a listed mode's share of the heat is that of all its equivalent wavevectors together. The modes nearest Γ also stand for the longer waves that the mesh misses, so their shares, and those of the lowest frequencies, depend on the mesh.", "Tunnelling between branches is in the conductivity, and is left out of the shares of the heat and of the medians.", "The crystal is taken as perfectly ordered, and any mixing of its elements on one kind of site, as in a solid solution, would usually lower the conductivity, and greatly if their masses differ widely.", "The heat capacity and the diffusivity too are the vibrations' alone.", "Wavevectors q are in the reciprocal axes of the conventional cell.", "The remaining notes are on the crystal's structure and ground state.", "In our tests on oxides, the gap in r²SCAN with a U missed measured ones by 0.5 eV on average, and was about as often too wide as too narrow.", "r²SCAN+U can choose the wrong magnetic order, or give one to a crystal that really has none."], "values": {"conductivity_W_per_m_K": 16, "conductivity_by_axis_W_per_m_K": {"a": 16, "b": 16, "c": 14}, "isotopically_pure_conductivity_W_per_m_K": 16, "conductivity_in_100_nm_grains_W_per_m_K": 10, "conductivity_by_axis_within_one_100_nm_grain_W_per_m_K": {"a": 10, "b": 10, "c": 9.3}, "frequency_below_which_heat_is_carried_in_100_nm_grains_cm-1": {"50%": 157, "90%": 357}, "percent_of_heat_by_the_lowest_three_branches_in_100_nm_grains": 64, "lattice_thermal_diffusivity_mm2_per_s": 5.1, "isochoric_heat_capacity_MJ_per_m3_K": 3.09, "heat_carriers": {"median_free_path_nm": 35, "median_speed_km_per_s": 4.5, "median_lifetime_ps": 7.1, "percent_of_heat_capacity_that_carries_half_the_heat": 1.2}, "frequency_below_which_heat_is_carried_cm-1": {"50%": 117, "90%": 302}, "percent_of_heat_by_frequency_cm-1": {"0 to 50": 14, "50 to 100": 27, "100 to 150": 22, "150 to 200": 11, "200 to 250": 10, "250 to 300": 5, "300 to 350": 3, "350 to 400": 3, "over 400": 4}, "percent_of_heat_by_branch": {"1": 34, "2": 17, "3": 24, "4": 4, "5": 4, "6": 3, "7 to 27": 13}, "modes_that_carry_the_most_heat": [{"branch": 1, "at": "q = (1/11, 0, 1/11)", "equivalent_wavevectors": 12, "frequency_cm-1": 47, "speed_km_per_s": 4.5, "lifetime_ps": 82, "percent_of_heat": 7.4}, {"branch": 3, "at": "q = (1/11, 0, 0)", "equivalent_wavevectors": 6, "frequency_cm-1": 68, "speed_km_per_s": 9.2, "lifetime_ps": 29, "percent_of_heat": 6.2}, {"branch": 1, "at": "q = (1/11, 0, 0)", "equivalent_wavevectors": 6, "frequency_cm-1": 38, "speed_km_per_s": 5.2, "lifetime_ps": 67, "percent_of_heat": 4.5}, {"branch": 3, "at": "q = (0, 0, 1/11)", "equivalent_wavevectors": 2, "frequency_cm-1": 57, "speed_km_per_s": 8.0, "lifetime_ps": 48, "percent_of_heat": 2.7}, {"branch": 3, "at": "q = (1/11, 0, 1/11)", "equivalent_wavevectors": 12, "frequency_cm-1": 93, "speed_km_per_s": 8.9, "lifetime_ps": 7.1, "percent_of_heat": 2.4}, {"branch": 2, "at": "q = (1/11, 0, 1/11)", "equivalent_wavevectors": 12, "frequency_cm-1": 55, "speed_km_per_s": 5.3, "lifetime_ps": 15, "percent_of_heat": 1.8}, {"branch": 2, "at": "q = (1/11, 0, 0)", "equivalent_wavevectors": 6, "frequency_cm-1": 42, "speed_km_per_s": 5.6, "lifetime_ps": 19, "percent_of_heat": 1.5}, {"branch": 1, "at": "q = (1/11, 1/11, 0)", "equivalent_wavevectors": 6, "frequency_cm-1": 65, "speed_km_per_s": 4.9, "lifetime_ps": 31, "percent_of_heat": 1.4}], "heat_capacity_weighted_anharmonic_linewidth_percent_of_frequency": 1.2, "cubic_forces_at_classical_thermal_displacements_percent_of_harmonic": 12, "four_phonon_percent_of_heat_carrying_phonons_scattering": 5, "tunnelling_percent_of_conductivity": 2}, "structure": {"cell": {"a": 4.78, "c": 4.326}, "sites": [["Mn", "2c", "1/3", "2/3", 0], ["Ti", "1b", 0, 0, 0.5], ["O", "6k", 0.3402, 0, 0.2388]], "relaxed_in": "r²SCAN+U (U = 1.7 eV on Mn and 1.4 eV on Ti)", "starting_structure": "a calculated one from the Open Quantum Materials Database"}, "ground_state": {"method": "r²SCAN+U", "program": "dft", "energy_above_hull_meV_per_atom": 27, "magnetic_order": "antiferromagnetic"}, "notes_on_the_results": {"notes": ["The conductivity would be 5% higher without four-phonon scattering, and 1% higher in the relaxation-time approximation.", "Our own correction for the longest sound waves, which phono3py's mesh samples poorly, gives 11% of the conductivity.", "The grains' walls are taken to scatter every phonon. The conductivity in grains includes 0.37 W/(m K) of tunnelling, which was calculated again with the walls' scattering added to the modes' widths. The values by axis within one grain include tunnelling.", "By the fitted force constants, the lowest optical mode at Γ is 222 cm⁻¹, moving the atoms mostly along c, with 71% of its kinetic energy on Ti and 28% on O; and the lowest mode of the waves that double the cell, at L, is 133 cm⁻¹, with 44% of its kinetic energy on Ti, 43% on Mn and 13% on O. A mode can be low because its atoms are heavy, so these shares needn't show which atom is held most loosely.", "A separate calculation of its harmonic spectrum, by frozen waves, found no imaginary mode at its own wavevectors."]}, "run_times": {"this_property": ["Drawing of randomly displaced supercells: 2 s on 4 vCPUs (AMD EPYC).", "r²SCAN+U single point, 56 runs (spin-polarised): from 13 s (54 atoms, 2×2×2 k-mesh) to 2.3 min (90 atoms, 30 k-points) on 16 vCPUs, summing to 33 min.", "PBEsol+U single point, 2 runs (18 atoms, spin-polarised): 9 s (75 k-points) and 15 s (320 k-points) on 4 vCPUs (AMD EPYC).", "PBEsol+U relaxation (18 atoms, 75 k-points, spin-polarised, 6 steps): 17 s on 4 vCPUs (AMD EPYC).", "PBEsol+U single point with band energies, 3 runs (18 atoms, 320 k-points, spin-polarised): from 13 s (bands at 47 k-points) to 14 s (bands at 69 k-points) on 16 vCPUs (AMD EPYC), summing to 40 s.", "PBEsol+U DFPT permittivity and Born charges with their ground state (18 atoms, 196 k-points, further k-points of its own for the field's response, spin-polarised): 45 s on 16 vCPUs (AMD EPYC).", "phono3py and FourPhonon, phonon Boltzmann transport with three-phonon scattering and randomly sampled four-phonon processes, after a fit of force constants to given forces (9 atoms, 1,331 three-phonon q-points): 4.9 min on 16 vCPUs (AMD EPYC).", "Together these used 11 vCPU-hours."]}}